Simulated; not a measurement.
{"formula": "NiInIO6", "space_group": "P4_2nm", "property": "band gap", "method": {"name": "HSE06, without phonons or spin–orbit coupling, but for the values that name the coupling", "program": "dft", "known_error": "In our tests on 44 magnetic insulators of 3d metals, HSE06 missed the measured gap, mostly an edge of absorption, by 0.7 eV on average, and was usually too wide."}, "notes": ["Whether the gap is direct is judged in the zone of the magnetic cell, which is twice as large as the crystal's primitive cell and folds its bands.", "Excitations within a partly filled d shell can absorb light far below this gap.", "That is with the moments along c, and is only an estimate, since a magnet's band edges may be other states in the two methods.", "The remaining notes are on the crystal's structure and ground state.", "r²SCAN can choose the wrong magnetic order, or give one to a crystal that really has none."], "structure": {"cell": {"a": 4.716, "c": 9.305}, "sites": [["Ni", "2a", 0, 0, 0], ["In", "2a", 0, 0, 0.3293], ["I", "2a", 0, 0, 0.6655], ["O", "4c", 0.1821, 0.1821, 0.8217], ["O", "4c", 0.1924, 0.1924, 0.5162], ["O", "4c", 0.2162, 0.2162, 0.161]], "relaxed_in": "r²SCAN", "starting_structure": "a calculated one from the Alexandria database"}, "values": {"band_gap_eV": 2.54, "gap_type": "indirect", "least_direct_gap_eV": 2.57, "band_gap_with_spin_orbit_eV": 2.54}, "ground_state": {"method": "r²SCAN", "program": "dft", "energy_above_hull_meV_per_atom": 2, "band_gap_eV": 1.0, "band_gap_with_spin_orbit_eV": 1.0, "magnetic_order": "antiferromagnetic"}, "notes_on_the_results": {"notes": ["Spin–orbit coupling doesn't change the gap in r²SCAN on this structure, and so is taken not to change HSE06's."]}, "run_times": {"this_property": ["HSE06 single point with band energies (36 atoms, 45 k-points, bands at 7 k-points, spin-polarised): 2.7 min on 32 vCPUs (Intel Xeon)."]}}